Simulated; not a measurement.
{"step": "TiCpCl3* → TiCpCl2* + Cl*", "abbreviations": {"Cp": "cyclopentadienyl, C5H5"}, "face": "C54-TiSi₂(131)", "about": "Part of a network of reactions for the thermal atomic layer deposition of TiSi2 on itself. The slab was cut from the crystal at rev-vdW-DF2's lattice (a = 4.805, b = 8.267, c = 8.541 Å), and is 7.5 Å thick, with its lowest 50% of atoms held and Si and Ti outermost. In rev-vdW-DF2 its surface energy is 10% above that of the lowest face that was tried, (111), at chemical potentials midway between those of the film's equilibria with its two neighbouring solids. In rev-vdW-DF2's tests of this slab with Cl, CO and an adatom, a finer k-mesh than the energies' moved an energy of adsorption by up to 0.01 eV (0.8%), a wider cell (where the site was the same) by 0.008 eV (0.5%), and more held layers by 0.01 eV (0.7%), where the percentages are of those energies' mean size. By rev-vdW-DF2's static energies this ending would take up more Si even at the film's Si-poor limit, so a lone fragment here binds to a face that would probably be partly covered. The film is taken to be this form of the crystal, though it may grow in another, or be amorphous.", "method": "Plane-wave PAW DFT in our DFT code. rev-vdW-DF2 made the structures and vibrations, from starts that learned potentials proposed, and r²SCAN+rVV10, optB88-vdW and RPBE are single points on those structures. optB88-vdW is close kin to rev-vdW-DF2, so their agreement shows little, and RPBE has no dispersion, so it binds large fragments too weakly. A star marks what is adsorbed. Each fragment is alone in its cell on a clean face, where a film that grows is crowded and rough. Energies are electronic, with no zero-point energy unless they say so. The slab is Ti24Si48, with its lowest 36 atoms held, in a cell of 1.11 nm² by 25 Å, with a dipole correction. Its k-mesh is 2×2 shifted for structures and 3×3 shifted for energies, which are extrapolated from a Gaussian smearing of 0.2 eV. Each energy had a search for lower electronic states. rev-vdW-DF2's also tested for a magnet, and the other methods have spin only where it found one. Wavenumbers are with the slab held still, so by the reduced mass the stretch of a bond to one of its atoms is too low, by up to about half where that atom is much the lighter. Reactants and products are each at their lowest found, and apart, from runs that aren't among those timed here. For a metal complex that any cycle doses, a whole silane, H2, O2, O3 and N2O, that is only among the forms in which it lands from the gas. Free molecules and solids were relaxed in rev-vdW-DF2 too, in cells and meshes of their own, and each method has one cutoff for them and the slab. Atoms count as bonded within 1.22 times the sum of their covalent radii plus 0.1 Å, and hollows of different stacking aren't told apart.", "search": "The learned potential PET-MAD began 18 scans and 40 guesses with the bonds half made, and refined the lowest, which it also tried at 24 other places. Another learned potential climbed from 32 copies of the lowest tops. DFT tried 4 of the lowest paths, and a lower one may exist. Moves between sites and conformers are taken to be faster than the step. One calculator jumped between all these structures, which is the likely cause of any warning on its trajectory's energy.", "known_errors": ["Against 15 barriers of small molecules on Ru, Rh, Ir and NiAl, derived from measurements (three are those of functionals that match molecular beams, one of them RPBE), the mean absolute error was 0.41 eV (46% of the mean size) in rev-vdW-DF2, 0.50 (55%) in r²SCAN+rVV10, 0.35 (39%) in optB88-vdW and 0.16 (18%) in RPBE. On average rev-vdW-DF2 put the 7 from the gas 0.56 eV (77%) too low, the 5 splittings on the surface 0.29 eV (31%) too low and the 3 recombinations 0.28 eV (22%) too high. In rev-vdW-DF2, 29 differences between them of over 0.2 eV (0.87 on average) were 58% off, and 86% had the right sign. So rev-vdW-DF2 missed our pass mark (0.2 eV and 25%, with differences under 50% off and 85% right in sign). RPBE met it. Trends between faces are barely tested. No measured case had a halogen, a precursor or a large ligand, or was on Mo or a silicide.", "In all 26 whole reactions that were checked against tabulated enthalpies (of metal halides, carbonyls and RuO₄), all four methods put the way from the gaseous precursor to the film too far uphill, by a mean 1.6 to 1.9 eV a molecule (47% to 57% of the mean size). Their spread doesn't show this error, and how it's shared among the steps is unknown.", "A random 162 steps were searched again on PET-MAD alone, about three times as hard and from another seed. In rev-vdW-DF2 its top was over 0.1 eV lower (about 14% of a typical barrier) in 24, and that much higher in 11. Only 10 of the lower ones were converged saddles that lead to the products, and those were at most 0.5 eV lower.", "As a test of the program alone, VASP made r²SCAN+rVV10 single points on the same structures for 1099 steps of smaller fragments without spin. Its barriers differed from our DFT code's by a mean 0.004 eV (0.6% of their mean size), and by at most 0.03."], "outcome": "The top is a saddle that was converged on DFT's forces, with a negative curvature along its mode. DFT relaxations from its two sides gave the structures before and after it. Those could stop at 0.05 eV/Å, so either may be a shelf and no true minimum.", "top_above_the_reactants_eV": {"rev-vdW-DF2": 0.01, "r²SCAN+rVV10": -0.01, "optB88-vdW": 0.03, "RPBE": 0.01, "range": "0.04 eV, of values near zero (0.04 eV without RPBE)"}, "top_above_the_free_molecule_eV": {"rev-vdW-DF2": -2.82, "r²SCAN+rVV10": -2.92, "optB88-vdW": -2.83, "RPBE": -0.92, "range": "2.00 eV, 84% of their mean size (0.10 eV without RPBE)", "signs": "agree"}, "reaction_energy_eV": {"rev-vdW-DF2": -1.48, "r²SCAN+rVV10": -1.58, "optB88-vdW": -1.52, "RPBE": -1.76, "range": "0.28 eV, 18% of their mean size (0.10 eV without RPBE)", "signs": "agree"}, "rates": {"about": "By transition-state theory, at kT/h over the highest in free energy of the top and the two sides, with no tunnelling, diffusion or count of equivalent paths. Where two fragments meet, a constant is per site, and is to be multiplied by both coverages. The adsorbate's atoms vibrate harmonically on a rigid slab, with imaginary modes and those under 50 cm⁻¹ raised to that, which understates the entropy of what is loosely bound.", "°C": [200, 300, 400], "forward": {"rev-vdW-DF2_zero_point_change_to_the_top_eV": 0.0, "rev-vdW-DF2_prefactor_over_the_top_at_300_°C_per_s": "1.6e+12", "log10_rate_constant_per_s": {"rev-vdW-DF2": [12.2, 12.2, 12.2], "r²SCAN+rVV10": [12.3, 12.3, 12.3], "optB88-vdW": [12.0, 12.0, 12.1], "RPBE": [12.1, 12.1, 12.1], "range": [0.3, 0.3, 0.2], "range_without_RPBE": [0.3, 0.3, 0.2]}}, "backward": {"rev-vdW-DF2_zero_point_change_to_the_top_eV": -0.01, "rev-vdW-DF2_prefactor_over_the_top_at_300_°C_per_s": "1.1e+12", "log10_rate_constant_per_s": {"rev-vdW-DF2": [-3.7, -0.9, 1.0], "r²SCAN+rVV10": [-4.6, -1.7, 0.4], "optB88-vdW": [-4.4, -1.5, 0.5], "RPBE": [-6.7, -3.4, -1.1], "range": [3.0, 2.5, 2.1], "range_without_RPBE": [0.9, 0.8, 0.6]}}, "from_the_gas": {"about": "Of an ideal gas that is trapped at every collision, and then either leaves or takes this step, on 15 sites a nm².", "collisions_per_site_and_s_at_10_Pa": [5500.0, 5000.0, 4600.0], "log10_chance_per_collision": {"rev-vdW-DF2": [0.0, 0.0, 0.0], "r²SCAN+rVV10": [0.0, 0.0, 0.0], "optB88-vdW": [0.0, 0.0, 0.0], "RPBE": [0.0, 0.0, -0.1], "range": [0.0, 0.0, 0.1], "range_without_RPBE": [0.0, 0.0, 0.0]}}}, "in_rev-vdW-DF2": {"apart": {"TiCpCl3*": "Ti to 2 Si and 2 Ti; Cl to 1 Ti (×3)", "TiCpCl2*": "Ti to 3 Si and 2 Ti; Cl to 1 Ti (×2)", "Cl*": "Cl to 1 Ti"}, "along_the_path": {"before": {"eV_against_the_top_on_the_structures_mesh": -0.01, "parting_Ti1–Cl13_Å": 2.56, "bonded": "Ti to 2 Si and 2 Ti; Cl to 1 Ti (×3)"}, "top": {"eV_against_the_top_on_the_structures_mesh": 0.0, "parting_Ti1–Cl13_Å": 2.79, "bonded": "Ti to 2 Si and 2 Ti; Cl to 1 Ti (×2); Cl to 1 Si and 1 Ti"}, "after": {"eV_against_the_top_on_the_structures_mesh": -0.06, "parting_Ti1–Cl13_Å": 3.48, "bonded": "Ti to 2 Si and 2 Ti; Cl to 1 Ti (×2); Cl to 1 Si and 1 Ti"}}, "at_the_top": {"bonds_to_the_slab_Å": {"Ti1–Si(s)": [2.54, 2.91], "Ti1–Ti(s)": [3.26, 3.37], "Cl12–Ti(s)": [2.37], "Cl13–Ti(s)": [2.48], "Cl13–Si(s)": [2.58], "Cl14–Ti(s)": [2.4]}, "own_bonds_Å": {"Ti1–C2": 2.41, "Ti1–C4": 2.36, "C2–C4": 1.42, "Ti1–C6": 2.36, "C4–C6": 1.42, "Ti1–C8": 2.41, "C6–C8": 1.42, "Ti1–C10": 2.45, "C2–C10": 1.42, "C8–C10": 1.41, "Ti1–Cl12": 2.49, "Ti1–Cl13": 2.79, "Ti1–Cl14": 2.56}, "bader_charge_e": -0.79, "bader_charges_e": {"Ti1": 1.51, "C2": -0.13, "C4": -0.14, "C6": -0.13, "C8": -0.12, "C10": -0.13, "Cl12": -0.65, "Cl13": -0.65, "Cl14": -0.66}, "work_function_eV": {"clean": 4.38, "with_it": 4.23}, "d_band_centre_of_the_bonded_atoms_when_clean_eV": 1.04, "largest_move_of_a_slab_atom_Å": 0.34, "wavenumbers_cm-1": "30i 53 60 66 74 94 145 152 173 184 192 219 240 247 264 285 314 340 585 591 797 811 819 828 829 891 901 1004 1016 1055 1057 1130 1250 1363 1367 1424 1433 3128 3137 3148 3156 3163", "structure_Å": "Ti1 0.00 0.00 2.03; C2 1.31 -1.58 3.30; H3 2.29 -1.89 2.96; C4 1.01 -0.45 4.11; H5 1.73 0.27 4.48; C6 -0.39 -0.42 4.32; H7 -0.93 0.34 4.87; C8 -0.95 -1.53 3.63; H9 -2.01 -1.78 3.58; C10 0.09 -2.25 3.01; H11 -0.01 -3.17 2.44; Cl12 -2.41 0.61 2.20; Cl13 2.74 0.40 1.68; Cl14 0.41 2.51 2.38; Si(s) -0.55 0.94 -0.67; Ti(s) 1.92 -0.12 -0.60; Ti(s) -2.68 -0.29 0.02; Si(s) -0.21 -1.47 -0.03; Si(s) 3.44 1.90 -0.29; Ti(s) 0.91 2.90 0.07"}}, "doubts": ["Some of these results are doubtful; see the notes after them."], "notes_on_the_results": {"doubts": ["On PET-MAD the molecule broke as it landed in 17 of 112 tries, so it probably also has a faster way to split than this one."]}, "run_times": ["a search for a fragment's poses with the learned potential PET-MAD (86 atoms): 1,494 s on 16 vCPUs (AMD EPYC).", "a search for a step's saddles with the learned potential PET-MAD (86 atoms): 811 s on 16 vCPUs (Intel Xeon).", "rev-vdW-DF2 search for a saddle and its ends in our DFT code, with the learned potential PET-MAD choosing the steps, 2 runs (86 atoms): 507 to 804 s each on 16 vCPUs (AMD EPYC, Intel Xeon).", "rev-vdW-DF2 relaxation of a slab in our DFT code (72 atoms): 31 s on 16 vCPUs (AMD EPYC).", "rev-vdW-DF2 single point on a slab in our DFT code, with a search for lower electronic states, 3 runs (72 to 86 atoms): 14 to 344 s each on 16 vCPUs (AMD EPYC).", "r²SCAN+rVV10 single point on a slab in our DFT code, with a search for lower electronic states, 2 runs (72 to 86 atoms): 91 to 104 s each on 16 vCPUs (AMD EPYC, Intel Xeon).", "optB88-vdW single point on a slab in our DFT code, with a search for lower electronic states, 2 runs (72 to 86 atoms): 31 to 48 s each on 16 vCPUs (AMD EPYC, Intel Xeon).", "RPBE single point on a slab in our DFT code, with a search for lower electronic states, 2 runs (72 to 86 atoms): 40 to 113 s each on 16 vCPUs (Intel Xeon).", "searches for saddles and their ends with a learned potential, and not DFT (86 atoms): 22 s on one shared H100.", "rev-vdW-DF2 force constants of an adsorbate by finite differences in our DFT code, 3 runs (86 atoms): 345 to 852 s each on 16 vCPUs (AMD EPYC, Intel Xeon)."]}